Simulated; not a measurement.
{"formula": "LaNi2Sb2", "space_group": "P4/nmm", "property": "plasma frequency and Fermi velocity", "method": {"name": "r²SCAN", "program": "The DFT code and BoltzTraP2 26.3.1", "known_error": "In our tests on 28 metals, its plasma frequencies missed the measured ones by 13% in the median and were mostly too high, most of all in the magnets Fe and FeSn, at 1.7 and 2.6 times the measured."}, "notes": ["BoltzTraP2 interpolated the bands from 1672 irreducible k-points. The sums over the Fermi surface are at 300 K, without spin–orbit coupling. The plasma frequency is Drude's, unscreened. All electrons are taken to have one mean free path λ, which isn't calculated. Correlations that make electrons heavier are left out."], "caution": "The crystal's structure or ground state is in some doubt; see the notes after the results.", "structure": {"origin_choice": 2, "cell": {"a": 4.499, "c": 10}, "sites": [["La", "2c", 0.25, 0.25, 0.2381], ["Ni", "2a", 0.75, 0.25, 0], ["Ni", "2c", 0.25, 0.25, 0.6207], ["Sb", "2b", 0.75, 0.25, 0.5], ["Sb", "2c", 0.25, 0.25, 0.8744]], "relaxed_in": "r²SCAN", "starting_structure": "a calculated one from the Open Quantum Materials Database"}, "values": {"plasma_frequency_eV": 3.62, "rms_fermi_velocity_1e5_m_per_s": 4.95, "resistivity_times_mean_free_path_1e-16_ohm_m2": 19.9, "lowest_plasma_frequency_eV": 2.94, "highest_plasma_frequency_eV": 3.91, "resistivity_times_mean_free_path_along_best_axis_1e-16_ohm_m2": 16.7, "resistivity_times_mean_free_path_along_worst_axis_1e-16_ohm_m2": 31.8}, "ground_state": {"method": "r²SCAN", "program": "dft", "energy_above_hull_meV_per_atom": 0, "magnetic_order": "none"}, "notes_on_the_results": {"notes": ["The plasma frequency is 3.91 eV in the ab plane and 2.94 along c, with a root mean square of 3.62. On their own k-mesh, these sums have 0.41 states per eV and atom at the Fermi level.", "The resistivity times λ is 16.7 × 10⁻¹⁶ Ω m² in the ab plane and 31.8 along c, with a harmonic mean of 19.9.", "The remaining notes are on the crystal's structure and ground state.", "Learned potentials relaxed some other structures of this formula and put them higher, and DFT didn't calculate them, so one may still be lower."]}, "run_times": {"this_property": ["r²SCAN single point with band energies (10 atoms, 216 k-points, bands at 50 k-points): 21 s on 4 vCPUs (AMD EPYC).", "r²SCAN single point with band energies, 9 runs (10 atoms, 216 k-points): from 10 s (bands at 115 k-points) to 60 s (bands at 320 k-points) on 16 vCPUs (AMD EPYC), summing to 4.0 min.", "BoltzTraP2, band interpolation and Boltzmann transport, 5 runs (10 atoms): from 3 s (7 bands, 50 irreducible k-points) to 23 s (8 bands, 1,672 irreducible k-points) on 4 vCPUs (AMD EPYC), summing to 44 s.", "Together these used 69 vCPU-minutes."]}}